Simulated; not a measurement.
{"formula": "Sn2P2S6", "space_group": "Pc", "property": "the gap in a hybrid made for molecules, with unscreened exchange at long range", "method": {"name": "a long-range corrected hybrid, starting from the crystal as relaxed in r²SCAN", "program": "dft", "settings": {"hybrid": "CAM-B3LYP"}, "run_in": "CAM-B3LYP", "as_run": ["The DFT code calculated the crystal as relaxed in r²SCAN, with no atom moved, in CAM-B3LYP, which has 19% exact exchange at short range and 65% at long range, with parameters fitted to molecules."], "in_general": "CAM-B3LYP (Yanai et al., 2004) and LC-ωPBE (Vydrov and Scuseria, 2006) lack a crystal's screening. Spin–orbit coupling and zero-point motion are left out. Allowing for those, in our tests CAM-B3LYP's gaps were 1 to 3 eV too wide in semiconductors and main-group oxides, and LC-ωPBE's 4 to 5, reaching 5 and 7 with partly filled d shells. CAM-B3LYP was within about 1 eV in alkali halides and alkaline-earth fluorides. The DFT code gives the levels and the moments. Our own scripts find the band edges, taking levels between the k-mesh's points from a like hybrid of shorter range."}, "notes": ["The DFT code calculated the crystal as relaxed in r²SCAN, with no atom moved, in CAM-B3LYP, which has 19% exact exchange at short range and 65% at long range, with parameters fitted to molecules."], "structure": {"cell": {"a": 6.601, "b": 7.577, "c": 11.885, "beta": 123.88}, "sites": [["Sn", "2a", 0, 0.1042, 0], ["Sn", "2a", 0.4599, 0.3623, 0.5175], ["P", "2a", 0.08, 0.3628, 0.6414], ["P", "2a", 0.3289, 0.1435, 0.7708], ["S", "2a", 0.101, 0.0527, 0.2494], ["S", "2a", 0.3121, 0.4507, 0.1524], ["S", "2a", 0.4889, 0.0681, 0.6723], ["S", "2a", 0.5569, 0.2309, 0.9612], ["S", "2a", 0.8575, 0.2513, 0.4562], ["S", "2a", 0.905, 0.4525, 0.726]], "relaxed_in": "r²SCAN", "starting_structure": "a measured one from the Crystallography Open Database"}, "values": {"band_gap_by_CAM-B3LYP_in_eV": 5.5}, "notes_on_the_results": {"notes": ["Band gap (CAM-B3LYP): 5.50 eV, indirect, from a point near k = (0.06, 0.29, −0.07) to a point near k = (0.5, 0.21, −1). The least direct gap is 5.59 eV, at the zone-boundary point k = (0.5, 0, −1). r²SCAN's own gap is 2.38 eV, and its least direct gap is 2.45 eV. Here k is in the reciprocal axes of the conventional cell."]}, "run_times": {"this_calculation": ["CAM-B3LYP single point (20 atoms, 24 k-points): 94 s on 32 vCPUs (Intel Xeon).", "The DFT code, double-range-separated hybrid single point with band energies (20 atoms, 24 k-points, bands at 9 k-points): 4.5 min on 32 vCPUs (Intel Xeon).", "Together these used 3.2 vCPU-hours."]}}